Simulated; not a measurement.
{"formula": "PtIn5", "space_group": "P2_1/m", "property": "Bader charges", "method": {"name": "r²SCAN, with Bader's analysis of the density", "program": "our DFT code", "known_error": "In our tests on over 100 crystals, our DFT code's and VASP's mean charges of an element differed by 0.01 e in the median, and by about 0.3 e at most, in perchlorates, where our DFT code's match a calculation with all the electrons."}, "notes": ["Sites are numbered by element in the order of the structure's list, and are given only where an element's atoms differ by 0.05 e or more.", "A Bader charge is not an oxidation state: in a salt it's usually smaller, and in an alloy it also counts how the atoms share the space.", "Our own script averages the atoms' charges, and gives any maximum of the density on a bond between two like atoms of a non-metal or metalloid to those atoms.", "Electrons between the atoms, as in an electride, count as an atom's unless the density has a maximum there.", "The values leave out spin–orbit coupling."], "caution": "The crystal's structure or ground state is in some doubt; see the notes after the results.", "values": {"mean_charges_e": {"Pt": -1.32, "In": 0.26}, "charges_of_unlike_sites_e": {"In1": -0.04, "In2": 0.14, "In3": 0.36, "In4": 0.43}, "mean_basin_volumes_Å3": {"Pt": 24.5, "In": 23.3}}, "structure": {"cell": {"a": 4.218, "b": 8.474, "c": 7.925, "beta": 94.98}, "sites": [["Pt", "2e", 0.268, 0.25, 0.5045], ["In", "2a", 0, 0, 0], ["In", "2e", 0.4023, 0.25, 0.8678], ["In", "2e", 0.7204, 0.25, 0.2587], ["In", "4f", 0.2137, 0.5541, 0.3681]], "relaxed_in": "r²SCAN", "starting_structure": "a calculated one from the Alexandria database"}, "ground_state": {"method": "r²SCAN", "program": "our DFT code", "energy_above_hull_meV_per_atom": 55, "magnetic_order": "none"}, "notes_on_the_results": {"notes": ["The remaining notes are on the crystal's structure and ground state.", "Another structure of this formula, one from Alexandria in space group I4/mcm, lies 16 meV per atom below the crystal."]}, "run_times": {"this_property": ["Our DFT code, r²SCAN single point with Bader charges (12 atoms, 320 k-points): 23 s on 16 vCPUs (Intel Xeon)."]}}